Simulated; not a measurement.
{"formula": "NaHf2(AsO4)3", "space_group": "R-3c", "property": "effective masses", "method": {"name": "r²SCAN without spin–orbit coupling or phonons, as the bare bands' conductivity masses, averaged over each edge's carriers at 300 K", "program": "The DFT code and BoltzTraP2 26.3.1", "known_error": "In our tests against HSE06 with spin–orbit coupling, r²SCAN's mean masses were 8% off for the electrons of 12 semiconductors and 13% off for the holes of nine, which were mostly too light."}, "notes": ["A carrier's mass is the harmonic mean over directions.", "The distance to the next band is the least at one k-point, among the states within 0.1 eV of the edge.", "The remaining notes are on the crystal's structure and ground state.", "The gap in r²SCAN is typically 20 to 30% too narrow, by our tests."], "values": {"electron_mass_mₑ": 0.56, "electron_masses_by_direction_mₑ": {"in the ab plane": 0.51, "along c": 0.69}, "electron_density_of_states_mass_mₑ": 0.55, "effective_density_of_conduction_states_at_300_K_per_cm3": 1e+19, "conduction_bottom_at": "Γ", "distance_to_the_next_conduction_band_eV": 0.16, "hole_mass_mₑ": 2.4, "hole_masses_by_direction_mₑ": {"in the ab plane": 1.8, "along c": 7.3}, "hole_density_of_states_mass_mₑ": 2.8, "effective_density_of_valence_states_at_300_K_per_cm3": 1.2e+20, "valence_top_at": "Γ", "distance_to_the_next_valence_band_eV": 0.0}, "structure": {"cell": {"a": 9.168, "c": 22.932}, "sites": [["Na", "6b", 0, 0, 0], ["Hf", "12c", 0, 0, 0.1426], ["As", "18e", 0.2909, 0, 0.25], ["O", "36f", 0.0111, 0.1923, 0.1902], ["O", "36f", 0.0227, 0.1838, 0.9166]], "relaxed_in": "r²SCAN", "starting_structure": "a calculated one from the Materials Cloud three-dimensional crystals database, as copied in the data set Massive Atomic Diversity"}, "ground_state": {"method": "r²SCAN", "program": "dft", "energy_above_hull_meV_per_atom": 0, "magnetic_order": "none"}, "run_times": {"this_property": ["r²SCAN single point with band energies, 5 runs (36 atoms, 16 k-points): from 11 s (bands at 16 k-points) to 72 s (bands at 320 k-points) on 16 vCPUs (AMD EPYC), summing to 3.6 min.", "BoltzTraP2, band interpolation and Boltzmann transport (36 atoms, 9 bands, 175 irreducible k-points): 5 s on 4 vCPUs (AMD EPYC).", "Together these used 58 vCPU-minutes."]}}